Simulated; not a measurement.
{"guest": "C", "face": "Mo(110)", "about": "C in place of Mo, from the face inwards. That bears on whether it gathers at the face of a growing film of Mo, or is buried in it. The face was cut from the crystal with a = 3.15 Å.", "method": "Plane-wave PAW DFT in VASP 6.6.1, with its usual datasets at 450 eV. rev-vdW-DF2 made the structures, from the proposals of the learned potential PET-MAD. RPBE, BEEF-vdW and r²SCAN+rVV10 are single points on those, with all lengths scaled to each one's own lattice. The face is an ideal one, in a small cell with no other defect, and energies are electronic unless they say otherwise. The slab is Mo48, 11.1 Å thick with its lowest 16 atoms held, in a cell of 0.56 nm² by 24.6 Å. Its k-mesh is 3×3 for structures and 5×5 for energies, which are extrapolated from a Gaussian smearing of 0.2 eV, and have a dipole correction. The slab's runs have no spin, and each state was tested for a magnet from one start in rev-vdW-DF2. Against rev-vdW-DF2's, lengths are +0.9% in RPBE, +0.6% in BEEF-vdW, +0.0% in r²SCAN+rVV10. The guest is counted from CH4 less 2 H2, in the gas, and the atom that it replaces from solid Mo.", "search": "One Mo atom was replaced in each of 3 of its planes. At each site, PET-MAD relaxed 32 starts up to 1.5 Å off the site, and DFT the lowest one or two that stayed within 2.4 Å of it and left the other atoms on theirs. Any structure in which whole planes of the film had slid was set aside, even if lower, since these values are for the unfaulted film. The guest may be lower between the atoms, on top of the face, or where a neighbour has filled the site, none of which is sought here, and nor is any barrier.", "known_errors": ["Our check against measurements, mostly quoted ones, had only lone atoms in pure metals, with no halogen and only two on a lattice site. It added the interstitials' zero-point energies. For the deepest H's energy against the enthalpy of solution in the bulk, in 14 cases (H), rev-vdW-DF2 was off by a mean 0.11 eV (24% of their mean size), and by 21% in the changes between them, which met our mark. The first figure is 42% in RPBE, 52% in BEEF-vdW and 23% in r²SCAN+rVV10. For the face's state against the deepest, beside the enthalpy of segregation, in 15 cases (C, S, Si and H), rev-vdW-DF2 was off by a mean 0.29 eV (23% of their mean size), and by 56% in the changes between them, which missed our mark. The first figure is 25% in RPBE, 25% in BEEF-vdW and 30% in r²SCAN+rVV10. Those on a lattice site were off by 0.70 eV (50%) and 0.75 eV (79%), against measurements that we had marked beforehand as weak.", "In random samples, the differences between a case's states and tops moved by a mean 0.01 eV (1% of their mean size) and at most 0.10 eV, in 174 cases, with two more k-points each way in rev-vdW-DF2. Lone atoms' formation energies then moved by a mean 0.01 eV (1% of their mean size) and at most 0.14 eV, in 171 cases. The Bader charges' grid wasn't tested.", "Our DFT code, a second code with its own datasets, differed on the energies between states and tops by a mean 0.02 eV (1% of their mean size) and at most 0.14 eV, in 122 cases, and in r²SCAN+rVV10 by a mean 0.02 eV (1% of their mean size) and at most 0.15 eV, in 122 cases. It didn't repeat the formation energies.", "On lattice sites, a larger slab moved those differences in rev-vdW-DF2 by a mean 0.11 eV (13% of their mean size) and at most 0.53 eV, in 18 cases, and the formation energies by a mean 0.09 eV (5% of their mean size) and at most 0.59 eV, in 20 cases.", "Between the atoms, a larger slab moved those differences in rev-vdW-DF2 by a mean 0.08 eV (4% of their mean size) and at most 0.37 eV, in 9 cases, and the formation energies by a mean 0.05 eV (4% of their mean size) and at most 0.20 eV, in 9 cases.", "With three times the starts, on the same potential, 1 of 119 states and 1 of 15 tops were new or over 0.05 eV lower."], "sites": [{"site_under_the_outermost_atoms_Å": 0.0, "the_guest_lies": "beside or over the vacancy, rather than in it", "formation_energy_eV": {"rev-vdW-DF2": 2.19, "RPBE": 2.55, "BEEF-vdW": 2.3, "r²SCAN+rVV10": 2.48, "range": "0.36 eV, 15% of their mean size", "signs": "agree"}, "energy_over_that_at_4.4_Å_eV": {"rev-vdW-DF2": -1.43, "RPBE": -1.41, "BEEF-vdW": -1.54, "r²SCAN+rVV10": -1.64, "range": "0.23 eV, 15% of their mean size", "signs": "agree"}, "in_rev-vdW-DF2": {"move_off_the_site_Å": 1.08, "height_over_the_clean_face's_outermost_atoms_Å": -0.7, "nearest_neighbours_Å": {"Mo": [2.1, 2.1, 2.18, 2.18, 2.19]}, "bader_charge_e": -1.21, "largest_move_of_a_film_atom_Å": 0.19, "it_and_its_neighbours_Å": "C 0.00 0.00 -0.70; Mo 1.98 0.20 -0.02; Mo -0.47 1.93 -0.02; Mo -1.71 0.18 -2.03; Mo 0.74 -1.55 -2.03; Mo 0.87 1.24 -2.28"}}, {"site_under_the_outermost_atoms_Å": 2.1, "the_guest_lies": "beside or over the vacancy, rather than in it", "formation_energy_eV": {"rev-vdW-DF2": 3.06, "RPBE": 3.45, "BEEF-vdW": 3.25, "r²SCAN+rVV10": 3.52, "range": "0.46 eV, 14% of their mean size", "signs": "agree"}, "energy_over_that_at_4.4_Å_eV": {"rev-vdW-DF2": -0.56, "RPBE": -0.51, "BEEF-vdW": -0.6, "r²SCAN+rVV10": -0.61, "range": "0.10 eV, 18% of their mean size", "signs": "agree"}, "in_rev-vdW-DF2": {"move_off_the_site_Å": 1.16, "height_over_the_clean_face's_outermost_atoms_Å": -2.98, "nearest_neighbours_Å": {"Mo": [2.11, 2.14, 2.15, 2.15, 2.18, 2.24]}, "bader_charge_e": -1.31, "largest_move_of_a_film_atom_Å": 1.47, "it_and_its_neighbours_Å": "C 0.00 0.00 -2.98; Mo -0.05 1.01 -1.12; Mo -0.75 1.53 -4.27; Mo 0.49 -1.89 -2.09; Mo -0.89 -1.26 -4.48; Mo 1.71 -0.23 -4.31; Mo -2.09 -0.28 -2.21"}}, {"site_under_the_outermost_atoms_Å": 4.4, "the_guest_lies": "beside or over the vacancy, rather than in it", "formation_energy_eV": {"rev-vdW-DF2": 3.62, "RPBE": 3.96, "BEEF-vdW": 3.84, "r²SCAN+rVV10": 4.13, "range": "0.51 eV, 13% of their mean size", "signs": "agree"}, "in_rev-vdW-DF2": {"move_off_the_site_Å": 1.21, "height_over_the_clean_face's_outermost_atoms_Å": -5.25, "nearest_neighbours_Å": {"Mo": [2.13, 2.13, 2.13, 2.13, 2.15]}, "bader_charge_e": -1.19, "largest_move_of_a_film_atom_Å": 0.21, "it_and_its_neighbours_Å": "C 0.00 0.00 -5.25; Mo -1.94 -0.16 -4.39; Mo 0.49 -1.89 -4.39; Mo -0.74 1.56 -6.50; Mo 1.71 -0.18 -6.50; Mo -0.89 -1.25 -6.75"}}], "doubts": ["Some of these results are doubtful; see the notes after them."], "notes_on_the_results": {"doubts": ["The state at 2.1 Å has one of the film's atoms 1.5 Å off its site, so its energy includes that rearrangement."]}, "run_times": ["rev-vdW-DF2 single points on a crystal at several volumes in VASP (1 atoms): 353 s on 16 vCPUs (AMD EPYC).", "RPBE single points on a crystal at several volumes in VASP (1 atoms): 25 s on 16 vCPUs (AMD EPYC).", "BEEF-vdW single points on a crystal at several volumes in VASP (1 atoms): 420 s on 16 vCPUs (AMD EPYC).", "r²SCAN+rVV10 single points on a crystal at several volumes in VASP (1 atoms): 94 s on 16 vCPUs (AMD EPYC).", "a search with the learned potential PET-MAD, 4 runs (48 atoms): 31 to 49 s each on 16 vCPUs (AMD EPYC, Intel Xeon).", "rev-vdW-DF2 relaxation of a slab in VASP, with the learned potential PET-MAD choosing the steps, 8 runs (48 atoms): 621 to 1,210 s each on 16 vCPUs (AMD EPYC, Intel Xeon).", "rev-vdW-DF2 single point on a slab in VASP, with Bader's charges by critic2, 4 runs (48 atoms): 767 to 1,016 s each on 16 vCPUs (AMD EPYC).", "RPBE, BEEF-vdW and r²SCAN+rVV10 single points on a slab in VASP, 4 runs (48 atoms): 3,783 to 4,904 s each on 16 vCPUs (AMD EPYC).", "rev-vdW-DF2 test for spin in VASP, 4 runs (48 atoms): 948 to 2,207 s each on 16 vCPUs (AMD EPYC, Intel Xeon).", "rev-vdW-DF2 relaxation of a molecule, and its single points in four functionals, in VASP, 2 runs (2 to 5 atoms): 132 to 153 s each on 16 vCPUs (AMD EPYC)."]}